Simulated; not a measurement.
{"formula": "Ag3VO4", "space_group": "Pmn2_1", "property": "electric field gradients and quadrupole couplings", "method": {"name": "r²SCAN", "program": "dft", "known_error": "In our tests on 74 crystals, 83 quadrupole couplings of various elements lay typically 10% from the measured ones, and within 25% four times in five, though small ones can be far off."}, "notes": ["The gradients are for atoms at rest. Vzz is the tensor's principal value of largest size. A coupling is the size of eQVzz/h, for the isotope's tabulated quadrupole moment Q (Stone, IAEA, INDC(NDS)-0833, 2021). A site's number counts its element's sites in the structure's order.", "The remaining notes are on the crystal's structure and ground state.", "r²SCAN puts Cu's and Ag's filled d levels too high, so such a compound's gap is typically 0.8 to 1.5 eV too narrow, and can close."], "caution": "Some of these results are doubtful; see the notes after them.", "values": {"sites": {"Ag1": {"Vzz_1e21_V_per_m2": 5.89, "asymmetry": 0.98}, "Ag2": {"Vzz_1e21_V_per_m2": -4.45, "asymmetry": 0.46}, "V": {"Vzz_1e21_V_per_m2": -1.05, "asymmetry": 0.49, "Vzz_axis": "along c (towards a neighbouring O)", "isotope": "51V", "quadrupole_coupling_size_MHz": 1.33, "highest_NQR_line_MHz": 0.277}, "O1": {"Vzz_1e21_V_per_m2": 2.12, "asymmetry": 0.25, "isotope": "17O", "quadrupole_coupling_size_MHz": 1.31, "highest_NQR_line_MHz": 0.388}, "O2": {"Vzz_1e21_V_per_m2": -0.75, "asymmetry": 0.28, "isotope": "17O", "quadrupole_coupling_size_MHz": 0.463, "highest_NQR_line_MHz": 0.137}, "O3": {"Vzz_1e21_V_per_m2": -1.87, "asymmetry": 0.96, "isotope": "17O", "quadrupole_coupling_size_MHz": 1.16, "highest_NQR_line_MHz": 0.308}}}, "structure": {"cell": {"a": 6.898, "b": 6.221, "c": 5.585}, "sites": [["Ag", "2a", 0, 0.1926, 0], ["Ag", "4b", 0.2163, 0.3015, 0.4676], ["V", "2a", 0, 0.8007, 0.468], ["O", "2a", 0, 0.0497, 0.6025], ["O", "2a", 0, 0.8276, 0.1629], ["O", "4b", 0.2044, 0.6613, 0.56]], "relaxed_in": "r²SCAN", "starting_structure": "a calculated one from the Open Quantum Materials Database"}, "ground_state": {"method": "r²SCAN", "program": "dft", "energy_above_hull_meV_per_atom": 34, "magnetic_order": "none"}, "notes_on_the_results": {"notes": ["By Löwdin's projections, V's d orbitals hold 3.31 electrons, and dxy + dx²−y² − (dxz + dyz)/2 − dz² is −0.03, with z along the axis of Vzz. These counts move charge from anions to cations, so they compare only between sites with like neighbours, and to about 0.03 electron. A positive imbalance makes Vzz more positive, but uneven p orbitals, which aren't counted, often outweigh it.", "Where the asymmetry is near 1, Vzz's sign and axis say little.", "The remaining notes are on the crystal's structure and ground state.", "The crystal lies 34 meV per atom above another structure of this formula, a measured one (COD 4001677) in space group C2/c."]}, "run_times": {"this_property": ["r²SCAN single point with electric field gradients (16 atoms, 160 k-points): 45 s on 4 vCPUs (Intel Xeon).", "r²SCAN single point (16 atoms, 160 k-points): 31 s on 4 vCPUs (AMD EPYC).", "Together these used 5.1 vCPU-minutes."]}}